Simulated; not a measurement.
{"formula": "NaCa3Sb2H", "space_group": "Immm", "property": "effective masses", "method": {"name": "r²SCAN+rVV10 without spin–orbit coupling or phonons, as the bare bands' conductivity masses, averaged over each edge's carriers at 300 K", "program": "The DFT code and BoltzTraP2 26.3.1", "known_error": "In our tests against HSE06 with spin–orbit coupling, r²SCAN's mean masses were 8% off for the electrons of 12 semiconductors and 13% off for the holes of nine, which were mostly too light."}, "notes": ["A carrier's mass is the harmonic mean over directions.", "The distance to the next band is the least at one k-point, among the states within 0.1 eV of the edge.", "Spin–orbit coupling on its heavy atoms can change the masses markedly.", "Coordinates of k are in the reciprocal axes of the conventional cell.", "The remaining notes are on the crystal's structure and ground state.", "The gap in r²SCAN+rVV10 is typically 20 to 30% too narrow, by our tests."], "structure": {"cell": {"a": 4.527, "b": 4.672, "c": 16.687}, "sites": [["Na", "2a", 0, 0, 0], ["Ca", "2c", 0.5, 0.5, 0], ["Ca", "4j", 0.5, 0, 0.174], ["Sb", "4j", 0.5, 0, 0.3636], ["H", "2b", 0, 0.5, 0.5]], "relaxed_in": "r²SCAN+rVV10", "starting_structure": "a calculated one from the Alexandria database"}, "values": {"electron_mass_mₑ": 0.65, "electron_masses_by_direction_mₑ": {"along c": 0.52, "along b": 0.58, "along a": 1.0}, "electron_density_of_states_mass_mₑ": 1.2, "effective_density_of_conduction_states_at_300_K_per_cm3": 3.1e+19, "conduction_bottom_at": "zone-boundary point k = (0.5, 0.5, 0)", "distance_to_the_next_conduction_band_eV": 0.12, "hole_mass_mₑ": 0.47, "hole_masses_by_direction_mₑ": {"along a": 0.18, "along b": 2.4, "along c": 3.2}, "hole_density_of_states_mass_mₑ": 1.0, "effective_density_of_valence_states_at_300_K_per_cm3": 2.6e+19, "valence_top_at": "Γ", "distance_to_the_next_valence_band_eV": 0.11}, "ground_state": {"method": "r²SCAN+rVV10", "program": "dft", "energy_above_hull_meV_per_atom": 3, "magnetic_order": "none"}, "run_times": {"this_property": ["r²SCAN+rVV10 single point with band energies (7 atoms, 64 k-points, bands at 62 k-points): 12 s on 4 vCPUs (Intel Xeon).", "r²SCAN+rVV10 single point with band energies, 5 runs (7 atoms, 64 k-points): from 5 s (bands at 320 k-points) to 21 s (bands at 272 k-points) on 16 vCPUs, summing to 54 s.", "BoltzTraP2, band interpolation and Boltzmann transport (7 atoms, 7 bands, 764 irreducible k-points): 29 s on 4 vCPUs (Intel Xeon).", "Together these used 17 vCPU-minutes."]}}